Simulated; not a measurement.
{"formula": "HfZrO4", "space_group": "Cmmm", "property": "point defect", "of": {"defect": "Si on Zr's site"}, "method": {"name": "DD-RSH-CAM supercell at one k-point, with the atoms relaxed from where r²SCAN left them after a search in PBEsol, and corrected for its size, with r²SCAN's changes of energy in a larger supercell of 144 atoms", "program": "VASP 6.6.1, with our DFT code for the band gap and the permittivities, and pydefect 0.10.1 for the correction", "known_error": "This sort of defect wasn't checked systematically, but donors' levels deeper than 0.1 eV were 0.4 eV from measured ones on average, and anion vacancies' 0.2 eV; those tests had no larger supercell and no relaxation in the hybrid. This method failed a later check on impurities of many sorts, though it would have passed without the cases in Ge. It missed 6 of 24 measured levels, and we allowed at most a fifth. With each missed one put at a band edge, it was off by 19% of the gap on average, and a guess of mid-gap by 28%. That leaves out 82 more, which it hadn't settled or hadn't been run for. Of the 17 in hosts other than Ge it missed 3, and was off by 14%, against that guess's 25%."}, "notes": ["Charges from +4 to −2 were calculated, in a supercell of 72 atoms whose images lie 9.7 Å apart. There, at one mean-value k-point, away from Γ, VASP relaxed 34 defect structures with PBEsol, and then, with r²SCAN, the best at each charge that the defect held. A relaxation stops, often at its first step in the second functional, once it is predicted to gain under 4 meV more in the first or 8 meV in the second, and that gain is counted. One that runs out of steps may have up to 50 meV left. The size correction (after Kumagai and Oba) uses a static permittivity of 27 to 32 by axis.", "An electron that might trap itself beside it wasn't sought. This Si has no valence electron left to give once the defect's charge is 0, so at +4 the further holes are on the host's atoms. Only the nearest neighbours are listed, so longer bonds may be left out.", "The remaining notes are on the crystal's structure and ground state.", "The gap in r²SCAN is typically 20 to 30% too narrow, by our tests."], "caution": "Some of these results are doubtful; see the notes after them.", "structure": {"cell": {"a": 6.856, "b": 6.871, "c": 3.238}, "sites": [["Hf", "2a", 0, 0, 0], ["Zr", "2c", 0.5, 0, 0.5], ["O", "4g", 0.3043, 0, 0], ["O", "4j", 0, 0.1935, 0.5]], "relaxed_in": "r²SCAN", "starting_structure": "a calculated one from the Materials Project"}, "values": {"host_band_gap_eV": 6.44, "stable_charges": null, "transition_levels": [{"charges": "+4/+1", "above_valence_band_eV": 1.59, "below_conduction_band_eV": 4.86}, {"charges": "+1/0", "above_valence_band_eV": 1.88, "below_conduction_band_eV": 4.57}, {"charges": "0/-2", "above_valence_band_eV": null, "below_conduction_band_eV": null}], "capture_of_a_carrier": {"charge_before": 1, "captures": "electron", "zero_phonon_line_eV": 4.57, "relaxation_energy_eV": 1.68, "mean_phonon_energy_meV": 54, "huang_rhys_factor": 30.8, "classical_barrier_to_nonradiative_capture_eV": 1.25, "emission_peak_if_radiative_eV": 2.9, "emission_width_at_300_K_eV": 0.8}}, "ground_state": {"method": "r²SCAN", "program": "our DFT code", "energy_above_hull_meV_per_atom": 52, "magnetic_order": "none"}, "notes_on_the_results": {"notes": ["VASP then relaxed the perfect cell and eight of the defect's structures in DD-RSH-CAM, on the same lattice. The perfect cell's atoms moved by up to 0.01 Å, which gained 0.03 eV, and the defect's structures were given the same moves beforehand. The valence-band top is the perfect cell's highest level, moved by r²SCAN's step from its k-point to the true top, and the gap of 6.4 eV is DD-RSH-CAM's by our DFT code. These values leave out spin–orbit coupling, which hardly changes the ground state's gap. DD-RSH-CAM's share of exact exchange falls from 100% at short range to 22% at long range, which is the inverse of the crystal's electronic permittivity, and is half way between at 0.3 Å. Where a band edge is made of d levels whose shell isn't full, DD-RSH-CAM's gap can be far too wide: by 1 to 3 eV in the monoxides from MnO to NiO (Liu et al., 2020, J. Phys.: Condens. Matter 32, 015502). In our tests it is 0.7 eV too wide in TiO₂, whose shell is empty, and in LiCoO₂, whose cobalt has no moment, it is 6.5 eV where HSE06 gives 4.2.", "The study in r²SCAN has these doubts. At a charge of −1, but for the move of the conduction-band bottom to HSE06's, electrons are bound hardly more deeply than in the perfect crystal, if at all, and may lie on the host. So that charge isn't counted. By this method a hole also traps itself in the perfect crystal, by 0.34 eV, so no more than the rest of its depth binds it to the defect. Whether a charge more negative than 0 is stable isn't known, since that turns on an energy that this method can't give. The hybrid started only from its structures, so a level beside a charge of −1 isn't settled here either.", "With r²SCAN, VASP also relaxed the states that are stable or nearly so in a larger supercell, of 144 atoms whose images lie 13.7 Å apart, and corrected them likewise. That changed their energies by +0.09 eV at +2, −0.07 eV at +1, −0.07 eV at 0, +0.04 eV at −1 and +0.06 eV at −2. DD-RSH-CAM wasn't run in that cell, and its energies at those charges are given the same changes. A still larger cell might move a level by up to as much again, either way.", "As the Fermi level rises through the gap, the defect's charge seems to go from +4 to +1, then 0, then −2. (+4/+1) lies 1.59 eV above the valence-band top and 4.86 eV below the conduction-band bottom. It takes more than one electron at once (negative U), and there the charge +3 lies 0.07 eV higher and +2 lies 0.28 eV higher. (+1/0) lies 1.88 eV above the valence-band top and 4.57 eV below the conduction-band bottom. (0/−2) isn't settled, and came out 5.64 eV above the valence-band top and 0.81 eV below the conduction-band bottom. It takes more than one electron at once, but there the charge −1 lies 0.08 eV higher, so near that a negative U isn't shown.", "Counting from the valence-band top, the study from r²SCAN's energies, in HSE06's gap of 5.3 eV, has (+2/+1) unsettled at 0.08 eV; (+1/0) at 0.99 eV; (0/−1) at 4.79 eV. That puts (+1/0) 4.30 eV and (0/−1) 0.51 eV below HSE06's conduction-band bottom. That study's energy at a charge of +1 isn't plain r²SCAN's, whose self-interaction tends to spread a carrier. The trapped hole's energy is taken from its orbital, as calculated in the same structure without that carrier. Not all of that study's levels are settled.", "At a charge of 0, it has 6 O at 1.84 to 1.94 Å, where Zr had 6 O at 2.10 Å. At a charge of +1, with one unpaired electron and 84% of the atoms' spin on one O, it has 6 O at 1.78 to 2.04 Å, where Zr had 6 O at 2.10 Å. At a charge of −2, it has 3 O at 1.81 to 1.85 Å, where Zr had 6 O at 2.10 Å (of which 3 O are now 2.69 to 2.78 Å away), and lies 0.5 Å off the site. At a charge of +4, it has 4 O at 1.60 to 1.69 Å, where Zr had 6 O at 2.10 Å (of which 2 O are now 2.46 to 3.01 Å away), and lies 0.8 Å off the site, and 2 O atoms have moved 1.3 to 1.5 Å off their sites, and two O have formed a bond of 1.39 Å.", "At a charge of +2 it can rearrange, but the best such structure that was found misses being stable by 0.28 eV where it comes nearest: it has 6 O at 1.71 to 1.91 Å, where Zr had 6 O at 2.10 Å, and lies 0.3 Å off the site, and one O atom has moved 1.0 Å off its site, and two O have formed a bond of 1.48 Å.", "The defect's own relaxation in DD-RSH-CAM gained 3.24 eV at +4, 1.26 eV at +3, 0.08 eV at +2, 0.87 eV at +1, 0.02 eV at 0, 0.04 eV at −1 and 0.08 eV at −2. With self-interaction taken out, the study in r²SCAN traps a hole 0.99 eV from the valence-band top, at a charge of +1. Methods can differ by half an eV or more on such a carrier, even on one structure.", "At a charge of +1 the defect can capture an electron from the conduction-band bottom, which frees 4.57 eV. The atoms then move, by 4.4 amu^½ Å in mass-weighted distance, and give 1.68 eV to phonons, so the emission peaks at 2.90 eV. Of that relaxation, 0.38 eV is the correction for the cell's size, mostly for the ions' polarisation beyond it. The motion and its forces are only those within the cell. By the forces that set off that motion, the phonons' mean energy is 54 meV, and so the Huang–Rhys factor is 31. That makes the band 0.71 eV wide at half its height in the cold, and 0.80 eV at 300 K. The two states' parabolas cross 1.3 eV up, which is the classical barrier to capture without light. Any error in DD-RSH-CAM's gap passes into these energies. Stiff modes rule the phonons' mean energy, so the Huang–Rhys factor is a lower bound. This hybrid's light wasn't checked against measurement.", "This defect has no settled list of stable charges in HSE06 or DD-RSH-CAM, so the functionals aren't compared on those, or on whether it has donor or acceptor levels. Of the levels that can be compared, (+1/0) differs most: r²SCAN, HSE06 and DD-RSH-CAM put it 19%, 14% and 29% of the way up their gaps, and differ by 15% of the gap. Levels that aren't settled in r²SCAN, HSE06 or DD-RSH-CAM are left out of this comparison, and the functionals may differ more on those. These results aren't independent: each hybrid starts from r²SCAN's structures and spins and tries no other charge, and r²SCAN takes HSE06's band edges.", "Across a series of dopants on Zr's site in this crystal, r²SCAN, HSE06 and DD-RSH-CAM agree on the trend of the levels that all three give as values. Among 10 dopants, 11 pairs of those levels have the same charges and lie at least 5% of the gap apart in some functional, and all three put 11 of these pairs in the same order. That leaves out any level that one of them doesn't settle, on which they may agree less. On whether a dopant can turn positive, negative, both or neither anywhere in the gap, they agree for 6 of the 8 whose stable charges all three give.", "The remaining notes are on the crystal's structure and ground state.", "Another structure of this formula, one from the Materials Project in space group I4_1md, lies 15 meV per atom below the crystal."]}, "run_times": {"this_property": ["Our DFT code, r²SCAN DFPT permittivity and Born charges with their ground state (6 atoms, 128 k-points, further k-points of its own for the field's response): 17 s on 4 vCPUs (AMD EPYC).", "Our DFT code, RPA@r²SCAN dielectric matrix at one q-point with its ground state (6 atoms, 8 k-points, 685 empty bands, 150 eV screening cutoff): 9 s on 4 vCPUs (AMD EPYC).", "Our DFT code, DD-RSH-CAM single point (6 atoms, 64 k-points): 13 s on 16 vCPUs (AMD EPYC).", "Our DFT code, r²SCAN single point (6 atoms, 128 k-points): 6 s on 4 vCPUs (AMD EPYC).", "Our DFT code, HSE06 single point (6 atoms, 64 k-points): 6 s on 16 vCPUs (AMD EPYC).", "Our DFT code, r²SCAN single point with band energies (6 atoms, 216 k-points, bands at 4 k-points): 4 s on 4 vCPUs (AMD EPYC).", "Our DFT code, r²SCAN DFPT Γ-point phonons, permittivity and Born charges with their ground state (6 atoms, 128 k-points, further k-points of its own for the field's response): 28 s on 4 vCPUs (AMD EPYC).", "pydefect, finite-size charge corrections, 55 runs: 1 to 6 s each on 4 vCPUs, summing to 2.2 min.", "Its runs, timed or not, include those on the perfect crystal, and the semilocal search for the defect's structures."]}}